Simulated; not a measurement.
{"formula": "Mg4P6N12S", "space_group": "I-43m", "property": "dielectric response", "method": {"name": "r²SCAN perturbation theory, at 0 K", "program": "dft", "known_error": "In our tests against measurements, in r²SCAN, electronic permittivities of main-group and closed-shell compounds were typically 4% too high (65 crystals), and static ones under 20 were 4% off (85, mostly measured at room temperature)."}, "notes": ["The indices and the reflectance, at normal incidence, hold well below the gap and above the vibrations, and the polarisability is by Clausius and Mossotti's relation.", "Tensors have x along a and y in the plane of a and b, and a Born tensor is that of the atom at its site's listed position, with a row for each direction of the field.", "The listed frequencies are harmonic, at Γ and transverse, with each degenerate set given once. Stability away from Γ wasn't calculated.", "The static permittivity is for a cell that keeps its shape, so it leaves out any part from a piezoelectric strain.", "The remaining notes are on the crystal's structure and ground state.", "The gap in r²SCAN is typically 20 to 30% too narrow, by our tests."], "values": {"static_permittivity": 7.4, "electronic_permittivity": 3.69, "ionic_permittivity": 3.71, "refractive_index": 1.92, "principal_refractive_indices": [1.921, 1.921, 1.921], "birefringence": 0.0, "reflectance_below_the_gap": 0.099, "electronic_polarisability_Å3_per_formula_unit": 32.1, "static_permittivity_tensor": [[7.4, 0, 0], [0, 7.4, 0], [0, 0, 7.4]], "electronic_permittivity_tensor": [[3.69, 0, 0], [0, 3.69, 0], [0, 0, 3.69]], "born_charges_e": [{"site": "Mg", "mean": 2.01, "tensor": [[2.01, 0.03, 0.03], [0.03, 2.01, 0.03], [0.03, 0.03, 2.01]]}, {"site": "P", "mean": 3.85, "tensor": [[4.26, 0, 0], [0, 3.65, 0.55], [0, -0.55, 3.65]]}, {"site": "N", "mean": -2.46, "tensor": [[-2.68, 1.05, 0.19], [1.05, -2.68, 0.19], [0.01, 0.01, -2.01]]}, {"site": "S", "mean": -1.65}], "infrared_active_frequencies_cm-1": [190, 214, 315, 346, 450, 567, 603, 851, 898, 1036], "permittivity_that_each_adds": [0.12, 0.51, 0.03, 0.72, 0.13, 0.68, 0.22, 0.39, 0.13, 0.78], "other_optical_frequencies_cm-1": [173, 287, 296, 300, 308, 397, 404, 432, 532, 674, 715, 735, 759, 983, 1051, 1141, 1166], "highest_polar_longitudinal_frequency_cm-1": 1176}, "structure": {"cell": {"a": 8.285}, "sites": [["Mg", "8c", 0.1712, 0.1712, 0.1712], ["P", "12d", 0.25, 0.5, 0], ["N", "24g", 0.1427, 0.1427, 0.4173], ["S", "2a", 0, 0, 0]], "relaxed_in": "r²SCAN", "starting_structure": "a measured one from the Crystallography Open Database"}, "ground_state": {"method": "r²SCAN", "program": "dft", "energy_above_hull_meV_per_atom": 0, "magnetic_order": "none"}, "notes_on_the_results": {"notes": ["Of the 3.71 that the ions add to the mean permittivity, 0.78 comes from the vibration at 1036 cm⁻¹ (kinetic energy 84% N and 16% P), 0.72 from that at 346 cm⁻¹ (51% Mg, 27% S and 20% N) and 0.68 from that at 567 cm⁻¹ (49% P and 47% N). The lowest vibration that adds 0.1 or more is at 190 cm⁻¹ (47% S, 35% Mg and 13% N), and adds 0.12. The polar vibrations' mean frequency, weighted by what each adds and taken over inverse squares, is 380 cm⁻¹.", "The lowest optical vibration's kinetic energy is 38% Mg, 38% N and 25% P, and the highest one's 84% N and 16% P."]}, "run_times": {"this_property": ["r²SCAN DFPT Γ-point phonons, permittivity and Born charges with their ground state (23 atoms, 32 k-points, 32-point k-mesh for the field's response in a reduced basis): 99 s on 16 vCPUs (AMD EPYC)."]}}